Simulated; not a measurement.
{"formula": "HfIr3Zn2", "space_group": "Cmmm", "property": "Mössbauer parameters", "of": {"nucleus": "193Ir"}, "method": {"name": "r²SCAN", "program": "dft", "known_error": "These runs use's own PAW data, which differ from the ground state's."}, "notes": ["Spin–orbit coupling is left out, which can move the gradients at and beside Hf and Ir. In our tests it moved some heavy elements' by next to nothing, and Bi's in Bi₂Se₃ by over half."], "caution": "Some of these results are doubtful; see the notes after them.", "structure": {"cell": {"a": 4.396, "b": 13.164, "c": 6.12}, "sites": [["Hf", "4i", 0, 0.1607, 0], ["Ir", "4k", 0, 0, 0.2665], ["Ir", "8n", 0, 0.3346, 0.2606], ["Zn", "2b", 0.5, 0, 0], ["Zn", "2c", 0.5, 0, 0.5], ["Zn", "4j", 0, 0.1697, 0.5]], "relaxed_in": "r²SCAN", "starting_structure": "a calculated one from the Alexandria database"}, "values": {"sites": {"Ir1": {"isomer_shift_mm_per_s": -0.58, "quadrupole_splitting_mm_per_s": 0.43, "Vzz_1e21_V_per_m2": 2.77, "asymmetry": 0.24, "Vzz_axis": "along b"}, "Ir2": {"isomer_shift_mm_per_s": -0.32, "quadrupole_splitting_mm_per_s": -0.88, "Vzz_1e21_V_per_m2": -5.55, "asymmetry": 0.44, "Vzz_axis": "towards a neighbouring Ir"}}, "mean_isomer_shift_mm_per_s": -0.41}, "ground_state": {"method": "r²SCAN", "program": "dft", "energy_above_hull_meV_per_atom": 23, "magnetic_order": "none"}, "notes_on_the_results": {"notes": ["The parameters are for atoms at rest. Velocities are for the γ ray of 73 keV. The splitting has the sign of eQVzz, for the ground level's tabulated quadrupole moment Q of +751 mb (Stone, IAEA, INDC(NDS)-0833, 2021). A site's number counts its element's sites in the structure's order.", "At Ir1, a coarser mesh of k-points changes the quadrupole splitting by 0.07 mm/s.", "At Ir2, a coarser mesh of k-points changes the quadrupole splitting by 0.12 mm/s.", "By Löwdin's projections in the DFT code, Ir1's d orbitals hold 8.29 electrons, and dxy + dx²−y² − (dxz + dyz)/2 − dz² is +0.07, with z along the axis of Vzz; Ir2's d orbitals hold 8.24 electrons, and dxy + dx²−y² − (dxz + dyz)/2 − dz² is −0.01, with z along the axis of Vzz. These counts move charge from anions to cations, so they compare only between sites with like neighbours, and to about 0.03 electron. A positive imbalance makes Vzz more positive, but uneven p orbitals, which aren't counted, often outweigh it.", "The isomer shift is against Ir metal, from the density at the nucleus by a straight line that is fitted to the measured shifts of 7 sites. So few sites make the known error itself unsure, and five of them are complex ions, which we calculated in salts of our own choice."]}, "run_times": {"this_property": ["r²SCAN single point with electric field gradients (12 atoms, 1,050 k-points): 2.3 min on 4 vCPUs (Intel Xeon).", "r²SCAN single point with electric field gradients on a coarser k-mesh as a check (12 atoms, 480 k-points): 65 s on 4 vCPUs (Intel Xeon).", "r²SCAN single point (12 atoms, 480 k-points): 54 s on 4 vCPUs (AMD EPYC).", "Together these used 17 vCPU-minutes."]}}